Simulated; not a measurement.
{"formula": "K8Li3Cr4O16", "space_group": "P1", "property": "Bader charges", "method": {"name": "r²SCAN+U (U = 1 eV on Cr), with Bader's analysis of the density", "program": "our DFT code", "known_error": "In our tests on over 100 crystals, our DFT code's and VASP's mean charges of an element differed by 0.01 e in the median, and by about 0.3 e at most, in perchlorates, where our DFT code's match a calculation with all the electrons."}, "notes": ["Sites are numbered by element in the order of the structure's list, and are given only where an element's atoms differ by 0.05 e or more.", "A Bader charge is not an oxidation state: in a salt it's usually smaller, and in an alloy it also counts how the atoms share the space.", "Our own script averages the atoms' charges, and gives any maximum of the density on a bond between two like atoms of a non-metal or metalloid to those atoms.", "Electrons between the atoms, as in an electride, count as an atom's unless the density has a maximum there.", "The remaining notes are on the crystal's structure and ground state.", "r²SCAN+U can choose the wrong magnetic order, or give one to a crystal that really has none."], "caution": "The crystal's structure or ground state is in some doubt; see the notes after the results.", "structure": {"cell": {"a": 5.616, "b": 7.997, "c": 10.958, "alpha": 93.79, "beta": 91.84, "gamma": 89.77}, "sites": [["K", "1a", 0, 0, 0], ["K", "1a", 0.0051, 0.4953, 0.8136], ["K", "1a", 0.0239, 0.2381, 0.3655], ["K", "1a", 0.0349, 0.7088, 0.4929], ["K", "1a", 0.4792, 0.8271, 0.8044], ["K", "1a", 0.5179, 0.2719, 0.9679], ["K", "1a", 0.527, 0.0053, 0.4846], ["K", "1a", 0.5405, 0.5098, 0.3011], ["Li", "1a", 0.4062, 0.236, 0.6985], ["Li", "1a", 0.5843, 0.7226, 0.0808], ["Li", "1a", 0.9524, 0.7909, 0.2217], ["Cr", "1a", 0.0737, 0.5197, 0.1071], ["Cr", "1a", 0.4632, 0.9917, 0.2003], ["Cr", "1a", 0.5665, 0.489, 0.6004], ["Cr", "1a", 0.9619, 0.0345, 0.7018], ["O", "1a", 0.0263, 0.0267, 0.5529], ["O", "1a", 0.0462, 0.5547, 0.2625], ["O", "1a", 0.1563, 0.1603, 0.7868], ["O", "1a", 0.174, 0.9671, 0.2345], ["O", "1a", 0.3645, 0.5468, 0.0757], ["O", "1a", 0.4001, 0.3405, 0.5294], ["O", "1a", 0.4881, 0.9547, 0.0446], ["O", "1a", 0.5009, 0.6765, 0.5526], ["O", "1a", 0.5148, 0.4811, 0.7494], ["O", "1a", 0.5678, 0.1748, 0.2603], ["O", "1a", 0.6315, 0.8341, 0.2607], ["O", "1a", 0.6784, 0.1012, 0.7268], ["O", "1a", 0.8459, 0.4462, 0.5736], ["O", "1a", 0.9069, 0.6778, 0.0472], ["O", "1a", 0.975, 0.3374, 0.0433], ["O", "1a", 0.9877, 0.8367, 0.7464]], "relaxed_in": "r²SCAN+U (U = 1 eV on Cr)", "starting_structure": "a calculated one from the Alexandria database"}, "values": {"mean_charges_e": {"K": 0.86, "Li": 0.89, "Cr": 2.08, "O": -1.12}, "charges_of_unlike_sites_e": {"Cr1": 2.06, "Cr2": 2.06, "Cr3": 2.13, "Cr4": 2.08, "O1": -1.09, "O2": -1.19, "O3": -1.16, "O4": -1.16, "O5": -1.17, "O6": -1.02, "O7": -1.19, "O8": -1.03, "O9": -1.07, "O10": -1.08, "O11": -1.22, "O12": -1.17, "O13": -0.96, "O14": -1.21, "O15": -1.07, "O16": -1.1}, "mean_basin_volumes_Å3": {"K": 19.8, "Li": 3.1, "Cr": 7.6, "O": 18.3}}, "ground_state": {"method": "r²SCAN+U", "program": "our DFT code", "energy_above_hull_meV_per_atom": 39, "magnetic_order": "ferromagnetic", "kind_of_order_is_decided_in_this_method": false}, "notes_on_the_results": {"notes": ["The remaining notes are on the crystal's structure and ground state.", "The magnetic order is undecided, since the lowest states are too close to rank with confidence.", "The ground state's Fermi level lies about 0.3 eV above a gap of about 2.2 eV, with 3 electrons between them for every 31 atoms.", "The crystal comes out as a metal with its U, which suits insulators: a U favours moments, and an order of charges or orbitals that would open a gap can be missed."]}, "run_times": {"this_property": ["Our DFT code, r²SCAN+U single point with Bader charges (31 atoms, 240 k-points, spin-polarised): 12 min on 16 vCPUs (Intel Xeon)."]}}